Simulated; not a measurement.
{"subject": "A step of wet etching: the Si–N bond of Si(NHSiH₃)₂(NH₂)–NH₂, attacked in water by HF₂⁻ with NH₄⁺, with 3 further water molecules", "context": "The cluster is a free molecule that stands for one site of silicon nitride, with no lattice to hold it. The etchant is met in buffered HF. Clusters and etchants are crossed systematically, so this needn't be a workable etch, and one step's rate isn't a film's etch rate.", "cluster_smiles": "N[Si:1](N[SiH3])(N[SiH3])[NH2:2]", "etchant_smiles": "[F-:3].F.[NH4+]", "numbered_atoms": "1 is the centre, 2 leaves it, and 3 or an atom like it attacks. Protons on N, O, S and halogens are free to move, so the names are of the starting forms.", "total_charge": 0, "method": {"search": "A learned potential (OrbMol-v2), with a correction for the solvent that we fitted to DFT, searched at random for the complexes, intermediates and saddles, with protons passing directly or by way of the other molecules. It kept only paths on which the named etchant breaks the named bond, though a water may bind the centre too, and which leave the cluster's other bonds whole. So an attack by another of the molecules, on another bond or on a capping group may be faster. Most of that search ran on a quicker network that we taught to copy the potential, which then refined the lowest. All structures are closed shells, so no path by way of radicals, or of the solid's own electrons and holes, was searched.", "structures_and_vibrations": "B3LYP-D4 in PySCF, in a C-PCM continuum of water with SMD's radii (but at least 2 Å for metals), then converged the lowest candidates, followed each saddle downhill to both its ends by relaxations in short steps, and gave the vibrations, by differences of its forces. Its basis is def2-SVP on H to F, and def2-TZVP on heavier atoms without the main groups' f functions, with diffuse functions on N, chalcogens and halogens. Every structure, vibration and energy here is from DFT or beyond. ", "energies": "Final energies are single points by PySCF, in the def2-TZVPD basis with density fitting, in SMD's continuum of water at 25 °C, with SMD18's radii for Br and I and at least 2 Å for each metal. Elements past Kr have def2's scalar-relativistic core potentials, and there is no other relativity, no spin–orbit coupling and no counterpoise correction. The second continuum is C-PCM, with 1.2 times the van der Waals radii (1.32 Å for H, and at least 2.4 Å for metals) and no surface tensions. The values in a vacuum are on the same structures. There most ions with two or more negative charges don't bind their last electrons, which only the basis holds in. CCSD(T) is a composite estimate of its basis limit in a vacuum, with ωB97M-V's solvation energy added: Hartree–Fock in quadruple zeta, MP2's correlation extrapolated from triple and quadruple zeta (both by PySCF), and Psi4's DLPNO-CCSD(T) less its local MP2 in triple zeta, with its normal cut-offs, but for a tight one on pairs and looser ones on triples. The bases are jun-cc-pV(n+d)Z for H, B to F and Al to Cl, cc-pwCVnZ for the d block, and aug-cc-pwCVnZ less its highest diffuse shell for the heavier p block, with core potentials from Cu on. The d block's outer cores and the heavier p block's d shells are correlated, and other cores are frozen. On 14 small reactions of ours, the local approximation was 0.014 eV (0.6% of their mean size) from canonical CCSD(T) on average, and at most 0.04 eV (3%), and bound every complex a little too weakly.", "charges_and_bond_orders": "Charges, Wiberg's bond orders (both in intrinsic atomic orbitals) and frontier levels are ωB97M-V's in SMD. Atoms are numbered by their lines in that point's own structure, and angles are in degrees.", "free_energies": "A free energy adds to each method's energy the zero-point and thermal terms of a rigid rotor and harmonic oscillator, with Grimme's free-rotor entropy for soft modes, at 1 mol/L. Each state is the lowest arrangement that was found for it, with no symmetry number or entropy of conformers, so values are for one bond. Changes of conformer and of hydrogen bonds, the moves of protons away from an intermediate's centre or within the reactants' and products' complexes, and a metal's uptake of water are all taken to be fast.", "barriers_and_rates": "The barrier is the largest rise in free energy along the path, from the separate reactants, their complex, or any intermediate that is reached before that rise's top. B3LYP-D4, with estimated thermal terms, judges which minima off the path are so reached. But where such a minimum seemed deep enough to raise the barrier, and its way in lay within about 30 kJ/mol of that top, ωB97M-V at 25 °C settles it for all methods. Every method's barrier is along the path that is lowest by ωB97M-V, which needn't be its own lowest. Rates are Eyring's, with no tunnelling or recrossing. The continuum is that of pure water at 25 °C at every temperature, which is a rough stand-in for a hot or concentrated bath, and its own entropy is counted in the energy. Bringing molecules together costs a gas's entropy here, so a barrier from the separate reactants probably grows too fast with temperature, by roughly 15 kJ/mol in 100 K, and these rates give no reliable activation energy."}, "known_errors": "These calculations missed their check against measurements, in every method. On 31 measured rates of molecules in water, ωB97M-V's barriers are 13 kJ/mol (17%) off on average, which is over a hundredfold in rate. It orders 49 of 53 clearly different pairs of molecules' rates rightly, but its differences are about as far off as the measured ones are large. Against 19 etch rates of Si, Ge and their compounds, each taken as one site's barrier, it's 27 kJ/mol (30%) off, and orders only 16 of 21 clear pairs rightly, so it doesn't predict selectivities. Its 22 activation energies are 30 kJ/mol (51%) too low on average. No molecule tested an oxidation, fluoride's attack on Si, or any bond of Si or Ge but Si–O, and nothing tested HfO₂, ZrO₂, a low-k film or any III–V compound but AlN. For Si–N bonds, ωB97M-V's barriers are 38 kJ/mol (40%) too low on average against six etch rates of silicon nitride, and they wrongly make it faster than silica in dilute HF. In our own tests, three new searches in place of the one, with an earlier and less thorough way of following them up, moved 102 barriers by 4 kJ/mol (6%) on average, 13 of them by over 10, and by at most 26. Converging and vibrating the structures again in a triple-zeta basis on every atom moved 21 smaller cases' barriers by 1.2 kJ/mol (1.4%) on average, and by at most 4. The forces leave out the grid's response. Adding it, on a finer grid, moved 34 structures' free energies by 0.3 kJ/mol on average (0.4% of a typical barrier), and by at most 3.", "separate_reactants": {"about": "The zero of every level is the cluster alone at 1 mol/L, and the etchant together with its waters at 1 mol/L, each in the continuum. That leaves out the coming together of HF₂⁻ and NH₄⁺ from a dilute bath, whose free energy is +11 kJ/mol by ωB97M-V at 1 mol/L, from three waters round each.", "cluster": {"centre": "Si2", "centre's_charge": 1.74, "centre's_neighbours": [{"atoms": "Si2–N3", "group": "NH₂, which leaves", "length_ang": 1.723, "bond_order": 0.78, "charge": -1.05, "hydrogen_bonds_accepted": 0}, {"atoms": "Si2–N1", "group": "NH₂", "length_ang": 1.717, "bond_order": 0.82, "charge": -1.05, "hydrogen_bonds_accepted": 0, "angle_from_the_leaving_atom": 124}, {"atoms": "Si2–N4", "group": "NH(Si)", "length_ang": 1.727, "bond_order": 0.76, "charge": -1.2, "hydrogen_bonds_accepted": 0, "angle_from_the_leaving_atom": 103}, {"atoms": "Si2–N6", "group": "NH(Si)", "length_ang": 1.727, "bond_order": 0.76, "charge": -1.2, "hydrogen_bonds_accepted": 0, "angle_from_the_leaving_atom": 103}], "highest_filled_eV": -9.36, "lowest_empty_eV": 0.837}, "etchant_with_its_waters": {"molecules": "HF₂⁻ + NH₄⁺ + 3 H₂O", "highest_filled_eV": -11.541}}, "mechanism": "associative: the centre takes a new group, and the bond breaks afterwards", "lowest_path_found": [{"point": "the reactants' complex", "molecules": "Si₃H₁₃N₄⁺ + 2 F⁻ + NH₄⁺ + 3 H₂O", "free_energy_at_25_C_kJ_per_mol": {"ωB97M-V": 15.6, "PBE0-D3(BJ)": 3.7, "r²SCAN-D4": 4.4, "LC-ωPBE-D3(BJ)": 9.7, "ωB97M-V in C-PCM": 21.1}, "energy_without_thermal_terms_by_ωB97M-V_kJ_per_mol": -58.2, "centre": "Si2", "centre's_charge": 1.78, "centre's_neighbours": [{"atoms": "Si2–N7", "group": "NH₂, which leaves", "length_ang": 1.704, "bond_order": 0.84, "charge": -1.02, "hydrogen_bonds_accepted": 1}, {"atoms": "Si2–N1", "group": "NH₃", "length_ang": 1.814, "bond_order": 0.59, "charge": -0.83, "hydrogen_bonds_accepted": 0, "angle_from_the_leaving_atom": 105}, {"atoms": "Si2–N3", "group": "NH(Si)", "length_ang": 1.701, "bond_order": 0.82, "charge": -1.19, "hydrogen_bonds_accepted": 0, "angle_from_the_leaving_atom": 111}, {"atoms": "Si2–N5", "group": "NH(Si)", "length_ang": 1.709, "bond_order": 0.8, "charge": -1.19, "hydrogen_bonds_accepted": 0, "angle_from_the_leaving_atom": 117}]}, {"point": "saddle 1", "what": "Between the two ends of its descents, Si2–F8 forms.", "unstable_mode_per_cm": "114i", "that_mode_mostly_changes": ["Si2–F8"], "free_energy_at_25_C_kJ_per_mol": {"ωB97M-V": 22.8, "PBE0-D3(BJ)": 27.0, "r²SCAN-D4": 18.2, "LC-ωPBE-D3(BJ)": 22.1, "ωB97M-V in C-PCM": 41.5}, "energy_without_thermal_terms_by_ωB97M-V_kJ_per_mol": -53.8, "centre": "Si2", "centre's_charge": 1.74, "centre's_neighbours": [{"atoms": "Si2–N7", "group": "NH₃, which leaves", "length_ang": 1.854, "bond_order": 0.55, "charge": -0.78, "hydrogen_bonds_accepted": 0}, {"atoms": "Si2–N1", "group": "NH₂", "length_ang": 1.753, "bond_order": 0.75, "charge": -1.02, "hydrogen_bonds_accepted": 1, "angle_from_the_leaving_atom": 94}, {"atoms": "Si2–N3", "group": "NH(Si)", "length_ang": 1.712, "bond_order": 0.81, "charge": -1.17, "hydrogen_bonds_accepted": 0, "angle_from_the_leaving_atom": 117}, {"atoms": "Si2–N5", "group": "NH(Si)", "length_ang": 1.711, "bond_order": 0.81, "charge": -1.17, "hydrogen_bonds_accepted": 0, "angle_from_the_leaving_atom": 110}, {"atoms": "Si2–F8", "group": "F", "length_ang": 2.275, "bond_order": 0.17, "charge": -0.67, "hydrogen_bonds_accepted": 2, "angle_from_the_leaving_atom": 77}]}, {"point": "intermediate 1", "what": "an adduct", "molecules": "Si₃H₁₃N₄F + F⁻ + NH₄⁺ + 3 H₂O", "free_energy_at_25_C_kJ_per_mol": {"PBE0-D3(BJ)": -32.0, "r²SCAN-D4": -40.6, "LC-ωPBE-D3(BJ)": -35.8, "ωB97M-V in C-PCM": -16.1}, "energy_without_thermal_terms_by_ωB97M-V_kJ_per_mol": -116.2, "note": "It's the same molecule as intermediate 2, but for its conformer and any protons away from the centre, with a like group named as the one that leaves. So no saddle need be crossed between them.", "centre": "Si2", "centre's_charge": 1.75, "centre's_neighbours": [{"atoms": "Si2–N7", "group": "NH₃, which leaves", "length_ang": 2.003, "bond_order": 0.43, "charge": -0.77, "hydrogen_bonds_accepted": 0}, {"atoms": "Si2–N1", "group": "NH₂", "length_ang": 1.755, "bond_order": 0.74, "charge": -1.01, "hydrogen_bonds_accepted": 1, "angle_from_the_leaving_atom": 89}, {"atoms": "Si2–N3", "group": "NH(Si)", "length_ang": 1.757, "bond_order": 0.71, "charge": -1.17, "hydrogen_bonds_accepted": 1, "angle_from_the_leaving_atom": 89}, {"atoms": "Si2–N5", "group": "NH(Si)", "length_ang": 1.736, "bond_order": 0.76, "charge": -1.18, "hydrogen_bonds_accepted": 0, "angle_from_the_leaving_atom": 90}, {"atoms": "Si2–F9", "group": "F", "length_ang": 1.735, "bond_order": 0.45, "charge": -0.62, "hydrogen_bonds_accepted": 0, "angle_from_the_leaving_atom": 179}]}, {"point": "saddle 2", "what": "Between the two ends of its descents, Si2–N7 breaks.", "unstable_mode_per_cm": "116i", "that_mode_mostly_changes": ["Si2–N7"], "free_energy_at_25_C_kJ_per_mol": {"ωB97M-V": -13.0, "PBE0-D3(BJ)": -8.1, "r²SCAN-D4": -14.8, "LC-ωPBE-D3(BJ)": -8.0, "ωB97M-V in C-PCM": -2.8}, "energy_without_thermal_terms_by_ωB97M-V_kJ_per_mol": -80.1, "centre": "Si2", "centre's_charge": 1.8, "centre's_neighbours": [{"atoms": "Si2–N7", "group": "NH₃, which leaves", "length_ang": 2.655, "bond_order": 0.14, "charge": -0.83, "hydrogen_bonds_accepted": 0}, {"atoms": "Si2–N1", "group": "NH₂", "length_ang": 1.725, "bond_order": 0.8, "charge": -1.01, "hydrogen_bonds_accepted": 1, "angle_from_the_leaving_atom": 80}, {"atoms": "Si2–N3", "group": "NH(Si)", "length_ang": 1.706, "bond_order": 0.79, "charge": -1.2, "hydrogen_bonds_accepted": 0, "angle_from_the_leaving_atom": 83}, {"atoms": "Si2–N5", "group": "NH(Si)", "length_ang": 1.715, "bond_order": 0.79, "charge": -1.18, "hydrogen_bonds_accepted": 0, "angle_from_the_leaving_atom": 81}, {"atoms": "Si2–F9", "group": "F", "length_ang": 1.68, "bond_order": 0.52, "charge": -0.59, "hydrogen_bonds_accepted": 1, "angle_from_the_leaving_atom": 173}]}, {"point": "the products' complex", "molecules": "Si₃H₁₁N₃F₂ + 2 NH₃ + 3 H₂O", "free_energy_at_25_C_kJ_per_mol": {"ωB97M-V": -74.5, "PBE0-D3(BJ)": -66.6, "r²SCAN-D4": -77.8, "LC-ωPBE-D3(BJ)": -67.0, "ωB97M-V in C-PCM": -74.4}, "energy_without_thermal_terms_by_ωB97M-V_kJ_per_mol": -140.9, "centre": "Si2", "centre's_charge": 1.84, "centre's_neighbours": [{"atoms": "Si2–N7", "group": "NH₃, which leaves", "length_ang": 6.561, "bond_order": 0, "charge": -0.84, "hydrogen_bonds_accepted": 1}, {"atoms": "Si2–N1", "group": "NH₃", "length_ang": 1.952, "bond_order": 0.46, "charge": -0.78, "hydrogen_bonds_accepted": 0}, {"atoms": "Si2–N3", "group": "NH(Si)", "length_ang": 1.729, "bond_order": 0.76, "charge": -1.19, "hydrogen_bonds_accepted": 0}, {"atoms": "Si2–N5", "group": "NH(Si)", "length_ang": 1.727, "bond_order": 0.76, "charge": -1.18, "hydrogen_bonds_accepted": 0}, {"atoms": "Si2–F8", "group": "F", "length_ang": 1.724, "bond_order": 0.47, "charge": -0.62, "hydrogen_bonds_accepted": 0}, {"atoms": "Si2–F9", "group": "F", "length_ang": 1.655, "bond_order": 0.57, "charge": -0.61, "hydrogen_bonds_accepted": 0}]}], "barrier": {"at_25_C_kJ_per_mol": {"ωB97M-V": 25.0, "PBE0-D3(BJ)": 28.1, "r²SCAN-D4": 29.3, "LC-ωPBE-D3(BJ)": 29.9, "ωB97M-V in C-PCM": 41.5}, "range_over_the_methods_kJ_per_mol": 16.5, "that_range_as_percent_of_ωB97M-V's_barrier": 66, "by_ωB97M-V_it_runs": "from intermediate 2, a side well that is reached more easily than that top, to saddle 2", "its_parts_by_ωB97M-V_kJ_per_mol": {"energy_in_a_vacuum": 38.9, "the_continuum": -6.1, "zero_point_energy": -7.3, "thermal_enthalpy": 0.7, "minus_T_times_entropy": -1.2}, "the_same_rise_by_the_structures'_B3LYP-D4_kJ_per_mol": 21.5}, "rates": [{"celsius": 25, "barrier_by_ωB97M-V_kJ_per_mol": 25.0, "log10_of_the_rate_per_second_with_1_mol_per_L_of_etchant_with_its_parts_together": {"ωB97M-V": 8.4, "PBE0-D3(BJ)": 7.9, "r²SCAN-D4": 7.7, "LC-ωPBE-D3(BJ)": 7.6, "ωB97M-V in C-PCM": 5.5}}, {"celsius": 80, "barrier_by_ωB97M-V_kJ_per_mol": 33.5, "log10_of_the_rate_per_second_with_1_mol_per_L_of_etchant_with_its_parts_together": {"ωB97M-V": 7.9, "PBE0-D3(BJ)": 7.3, "r²SCAN-D4": 8.6, "LC-ωPBE-D3(BJ)": 8.0, "ωB97M-V in C-PCM": 5.1}}], "another_path": {"mechanism": "associative: the centre takes a new group, and the bond breaks afterwards", "points": ["the reactants' complex", {"point": "saddle 3", "what": "Between the two ends of its descents, Si2–F8 forms.", "unstable_mode_per_cm": "108i", "that_mode_mostly_changes": ["Si2–F8"], "free_energy_at_25_C_kJ_per_mol": {"ωB97M-V": 24.2, "PBE0-D3(BJ)": 30.3, "r²SCAN-D4": 20.0, "LC-ωPBE-D3(BJ)": 24.6, "ωB97M-V in C-PCM": 46.1}, "energy_without_thermal_terms_by_ωB97M-V_kJ_per_mol": -63.9, "centre": "Si2", "centre's_charge": 1.75, "centre's_neighbours": [{"atoms": "Si2–N7", "group": "NH₂, which leaves", "length_ang": 1.745, "bond_order": 0.77, "charge": -1.02, "hydrogen_bonds_accepted": 1}, {"atoms": "Si2–N1", "group": "NH₃", "length_ang": 1.849, "bond_order": 0.55, "charge": -0.77, "hydrogen_bonds_accepted": 0, "angle_from_the_leaving_atom": 95}, {"atoms": "Si2–N3", "group": "NH(Si)", "length_ang": 1.712, "bond_order": 0.81, "charge": -1.17, "hydrogen_bonds_accepted": 0, "angle_from_the_leaving_atom": 101}, {"atoms": "Si2–N5", "group": "NH(Si)", "length_ang": 1.708, "bond_order": 0.81, "charge": -1.17, "hydrogen_bonds_accepted": 0, "angle_from_the_leaving_atom": 110}, {"atoms": "Si2–F8", "group": "F", "length_ang": 2.337, "bond_order": 0.14, "charge": -0.67, "hydrogen_bonds_accepted": 2, "angle_from_the_leaving_atom": 169}]}, {"point": "intermediate 2", "what": "an adduct", "molecules": "Si₃H₁₃N₄F + F⁻ + NH₄⁺ + 3 H₂O", "free_energy_at_25_C_kJ_per_mol": {"ωB97M-V": -38.0, "PBE0-D3(BJ)": -36.1, "r²SCAN-D4": -44.2, "LC-ωPBE-D3(BJ)": -37.9, "ωB97M-V in C-PCM": -30.9}, "energy_without_thermal_terms_by_ωB97M-V_kJ_per_mol": -112.8, "note": "It's the same molecule as intermediate 1, but for its conformer and any protons away from the centre, with a like group named as the one that leaves. So no saddle need be crossed between them.", "centre": "Si2", "centre's_charge": 1.75, "centre's_neighbours": [{"atoms": "Si2–N7", "group": "NH₂, which leaves", "length_ang": 1.761, "bond_order": 0.72, "charge": -1.01, "hydrogen_bonds_accepted": 1}, {"atoms": "Si2–N1", "group": "NH₃", "length_ang": 1.982, "bond_order": 0.44, "charge": -0.77, "hydrogen_bonds_accepted": 0, "angle_from_the_leaving_atom": 89}, {"atoms": "Si2–N3", "group": "NH(Si)", "length_ang": 1.743, "bond_order": 0.75, "charge": -1.18, "hydrogen_bonds_accepted": 0, "angle_from_the_leaving_atom": 121}, {"atoms": "Si2–N5", "group": "NH(Si)", "length_ang": 1.741, "bond_order": 0.75, "charge": -1.19, "hydrogen_bonds_accepted": 0, "angle_from_the_leaving_atom": 117}, {"atoms": "Si2–F8", "group": "F", "length_ang": 1.745, "bond_order": 0.44, "charge": -0.63, "hydrogen_bonds_accepted": 0, "angle_from_the_leaving_atom": 91}], "imaginary_modes_counted_as_real_per_cm": ["14i"]}, "intermediate 1", "saddle 2", "the products' complex"], "barrier_at_25_C_kJ_per_mol": {"ωB97M-V": 25.0, "PBE0-D3(BJ)": 30.3, "r²SCAN-D4": 29.3, "LC-ωPBE-D3(BJ)": 29.9, "ωB97M-V in C-PCM": 46.1}}, "net_reaction": {"about": "That bond's reaction with the neutral reagent, between separate molecules in the continuum with no explicit water, each at 1 mol/L but for water, which is pure. Against eight measured equilibria, ωB97M-V's net reactions are 28 kJ/mol (109%) too favourable for the four in which HF replaces a borate's OH, and 6 (47%) off on average for the rest. Against the NBS tables (Wagman et al., J. Phys. Chem. Ref. Data 11, Suppl. 2, 1982), ωB97M-V in SMD hydrates a lone HF 14 kJ/mol (43%) too weakly, and a water 4 kJ/mol (16%) too strongly, which by itself makes the side with HF too high.", "smiles": "F + N[Si](N)(N[SiH3])N[SiH3] >> N + N[Si](F)(N[SiH3])N[SiH3]", "free_energy_at_25_C_kJ_per_mol": {"ωB97M-V": -92.9, "PBE0-D3(BJ)": -88.8, "r²SCAN-D4": -96.0, "LC-ωPBE-D3(BJ)": -90.0, "CCSD(T)": -91.0, "ωB97M-V in C-PCM": -95.4}, "energy_without_thermal_terms_by_ωB97M-V_kJ_per_mol": -88.1}, "other_saddles_or_held_points": {"about": "These are the structures' own B3LYP-D4 energies, with no thermal terms, above the reactants' complex. None is on the paths above.", "list": [{"between": ["intermediate 1", "a side reaction's product"], "is_a_saddle": true, "energy_kJ_per_mol": 27.9, "changing_bonds_ang": ["Si–F 2.37", "Si–F 2.39"]}]}, "starts_in_the_search": 10316, "series": ["Si–NH₂, with NH₂ or NHSiH₃ on the centre, in which what changes is the number of NHSiH₃ groups on the centre", "Si(NHSiH₃)₂(NH₂)–NH₂ with each etchant"], "structures_ang": {"the separate cluster": ["N -2.078 -1.458 -0.126", "Si -0.740 -0.382 -0.084", "N -0.831 1.268 -0.572", "N 0.408 -1.050 -1.188", "Si 1.712 -0.251 -1.990", "N -0.308 -0.267 1.584", "Si 0.581 0.983 2.375", "H -2.837 -1.350 0.543", "H -2.434 -1.792 -1.020", "H -0.946 1.498 -1.558", "H -1.343 1.936 0.000", "H 0.391 -2.064 -1.290", "H 2.580 0.507 -1.050", "H 2.537 -1.284 -2.667", "H 1.243 0.717 -3.017", "H -0.499 -1.092 2.153", "H 1.868 1.288 1.695", "H -0.177 2.261 2.452", "H 0.874 0.532 3.760"], "the reactants' complex": ["N 1.164 -0.368 -0.772", "Si 0.558 -0.808 0.881", "N 1.779 -0.510 2.027", "Si 2.614 -1.701 2.977", "N 0.238 -2.485 0.797", "Si -1.033 -3.387 1.558", "N -0.780 0.216 1.137", "F -0.709 -0.412 -2.659", "F 1.832 2.189 -1.165", "N -0.050 2.163 -3.056", "O -2.173 3.106 -1.262", "O -2.697 0.353 -1.211", "O -0.027 2.957 0.529", "H 1.950 -0.964 -1.056", "H 0.417 -0.470 -1.521", "H 2.043 0.461 2.200", "H 1.687 -2.462 3.853", "H 3.596 -0.980 3.821", "H 3.330 -2.684 2.126", "H 0.883 -3.042 0.230", "H -2.106 -3.773 0.604", "H -1.623 -2.539 2.620", "H -0.484 -4.631 2.153", "H -1.135 0.285 2.090", "H -1.559 0.190 0.468", "H 1.501 0.636 -0.852", "H 0.776 2.264 -2.406", "H -0.844 2.691 -2.650", "H 0.170 2.504 -3.995", "H -0.317 1.146 -3.071", "H -1.451 3.140 -0.590", "H -2.471 2.168 -1.237", "H -3.522 -0.067 -1.496", "H -1.981 0.000 -1.817", "H 0.717 2.753 -0.098", "H -0.292 2.062 0.843"], "saddle 1": ["N 0.575 0.554 2.505", "Si -0.010 0.973 0.906", "N 1.462 1.099 0.040", "Si 3.111 0.759 0.433", "N -1.057 2.318 1.057", "Si -1.852 3.281 -0.143", "N -0.989 -0.589 0.706", "F -0.778 1.129 -1.230", "F 0.699 -2.463 -0.281", "N 0.590 -0.899 -2.433", "O -2.974 -0.238 -1.639", "O 1.642 -2.158 2.260", "O -1.008 -4.361 -0.895", "H -0.137 0.384 3.217", "H 1.270 1.180 2.911", "H 1.340 1.486 -0.895", "H 3.417 1.099 1.844", "H 3.957 1.590 -0.461", "H 3.490 -0.662 0.220", "H -1.115 2.687 2.006", "H -3.006 2.627 -0.806", "H -0.951 3.848 -1.177", "H -2.409 4.440 0.614", "H -1.788 -0.505 0.062", "H -1.358 -0.913 1.606", "H 0.705 -1.580 -1.632", "H -0.382 -1.367 0.341", "H 0.084 -1.347 -3.204", "H 1.509 -0.598 -2.771", "H 0.053 -0.068 -2.087", "H -2.216 0.396 -1.604", "H -3.754 0.298 -1.432", "H 1.370 -2.347 1.334", "H 1.334 -1.232 2.410", "H -0.492 -5.147 -1.123", "H -0.333 -3.672 -0.659"], "saddle 2": ["N 0.117 -2.157 0.096", "Si -0.869 -0.819 -0.364", "N -0.055 0.680 -0.412", "Si -0.549 2.089 -1.274", "N -2.210 -0.883 -1.431", "Si -3.892 -0.777 -1.033", "N 0.426 -1.229 -2.645", "F 2.508 1.207 0.994", "F -1.763 -0.762 1.057", "N 1.863 -1.059 2.190", "O -0.456 0.248 3.411", "O 0.814 2.524 2.465", "O 3.408 1.133 -1.461", "H -0.350 -2.860 0.670", "H 0.659 -2.623 -0.628", "H 0.842 0.770 0.077", "H -1.925 2.518 -0.910", "H 0.397 3.182 -0.943", "H -0.539 1.895 -2.751", "H -2.001 -1.016 -2.418", "H -4.646 -0.788 -2.311", "H -4.362 -1.916 -0.201", "H -4.217 0.471 -0.296", "H 0.269 -2.079 -3.193", "H 0.246 -0.440 -3.270", "H -0.060 1.101 3.109", "H 2.585 -1.635 2.630", "H 1.154 -0.756 2.882", "H 1.359 -1.591 1.441", "H 2.270 -0.189 1.748", "H 1.426 -1.199 -2.432", "H -1.006 -0.046 2.663", "H 1.513 2.084 1.905", "H 1.299 3.014 3.145", "H 2.688 0.746 -1.979", "H 3.058 1.162 -0.531"], "the products' complex": ["N 0.995 1.392 0.871", "Si 0.413 1.779 -0.951", "N -1.195 2.105 -0.408", "Si -2.547 2.543 -1.392", "N 0.995 0.247 -1.496", "Si 0.988 -0.353 -3.115", "N -1.110 -2.222 4.020", "F -0.029 2.207 -2.561", "F 1.495 3.032 -0.924", "N -2.000 -1.323 -0.432", "O -0.192 -1.141 1.636", "O 2.208 -2.017 0.798", "O 3.781 0.232 0.644", "H 0.836 2.182 1.502", "H 2.005 1.183 0.898", "H -1.412 1.969 0.577", "H -3.725 2.635 -0.488", "H -2.390 3.858 -2.065", "H -2.861 1.539 -2.442", "H 1.397 -0.391 -0.811", "H -0.377 -0.477 -3.689", "H 1.795 0.463 -4.059", "H 1.585 -1.715 -3.070", "H -1.277 -3.230 3.961", "H -0.429 -2.086 4.772", "H 0.517 0.565 1.276", "H -2.159 -2.242 -0.852", "H -1.986 -1.803 4.343", "H -1.534 -0.748 -1.136", "H -2.919 -0.907 -0.270", "H -0.545 -1.535 2.485", "H -0.900 -1.259 0.934", "H 2.073 -2.553 0.002", "H 1.296 -1.747 1.097", "H 3.950 0.424 -0.290", "H 3.256 -0.606 0.636"], "saddle 3": ["N -0.750 0.562 1.154", "Si 0.777 -0.480 1.101", "N 1.945 -0.134 -0.102", "Si 2.438 -1.106 -1.448", "N 0.351 -2.097 1.451", "Si -0.635 -3.250 0.614", "N 1.513 0.267 2.495", "F -0.376 -1.061 -0.847", "F -0.428 2.862 -0.205", "N -0.195 1.264 -2.308", "O -2.911 -0.435 -1.221", "O -3.070 2.360 -0.694", "O 1.580 3.102 1.626", "H -0.627 1.484 0.658", "H -1.561 0.109 0.723", "H 2.633 0.562 0.190", "H 1.800 -0.743 -2.738", "H 2.205 -2.547 -1.207", "H 3.899 -0.885 -1.618", "H 0.711 -2.425 2.348", "H -2.037 -2.811 0.408", "H -0.694 -4.421 1.539", "H -0.088 -3.758 -0.665", "H 0.997 0.254 3.375", "H 2.482 0.014 2.688", "H -1.009 0.789 2.121", "H -0.226 1.994 -1.544", "H -1.004 1.378 -2.927", "H 0.661 1.359 -2.861", "H -0.228 0.321 -1.856", "H -1.992 -0.788 -1.110", "H -3.474 -1.031 -0.704", "H -2.145 2.630 -0.501", "H -3.015 1.392 -0.847", "H 0.875 3.091 0.939", "H 1.597 2.180 1.973"]}, "run_times": ["search by a learned potential (OrbMol-v2) plus a model of solvation (36 atoms): 862 s on 32 vCPUs (AMD EPYC).", "convergence of saddles, with the descents to their ends, by B3LYP-D4 in C-PCM water, in PySCF, 3 runs (36 atoms): 945 to 1,468 s each on 16 vCPUs (AMD EPYC, Intel Xeon).", "relaxation of the lowest candidates by B3LYP-D4 in C-PCM water, in PySCF, 4 runs (36 atoms): 662 to 816 s each on 16 vCPUs (AMD EPYC, Intel Xeon).", "vibrations by B3LYP-D4 in C-PCM water, in PySCF, 7 runs (36 atoms): 946 to 2,238 s each on 32 vCPUs (AMD EPYC, Intel Xeon).", "search by a learned potential (OrbMol-v2) plus a model of solvation, 3 runs (17 to 19 atoms): 206 to 483 s each on 16 vCPUs (AMD EPYC).", "relaxation of the lowest candidates by B3LYP-D4 in C-PCM water, in PySCF, 2 runs (17 to 19 atoms): 163 to 219 s each on 8 vCPUs (AMD EPYC).", "vibrations by B3LYP-D4 in C-PCM water, in PySCF, 3 runs (17 to 19 atoms): 161 to 304 s each on 16 vCPUs (AMD EPYC).", "relaxation of the lowest candidates by B3LYP-D4 in C-PCM water, in PySCF, 3 runs (2 to 17 atoms): 12 to 150 s each on 4 vCPUs (AMD EPYC, Intel Xeon).", "search by a learned potential (OrbMol-v2) plus a model of solvation, 2 runs (2 to 4 atoms): 11 to 14 s each on 4 vCPUs (AMD EPYC).", "vibrations by B3LYP-D4 in C-PCM water, in PySCF, 2 runs (2 to 4 atoms): 7 to 12 s each on 4 vCPUs (AMD EPYC).", "def2-TZVPD single points in PySCF, in four functionals in SMD water, and in ωB97M-V also in C-PCM and a vacuum, 7 runs (36 atoms): 778 to 1,229 s each on 8 vCPUs (AMD EPYC, Intel Xeon).", "def2-TZVPD single points in PySCF, in four functionals in SMD water, and in ωB97M-V also in C-PCM and a vacuum, 5 runs (2 to 19 atoms): 11 to 300 s each on 4 vCPUs (AMD EPYC)."]}